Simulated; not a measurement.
{"formula": "Ca2Ni4Ga3Si", "space_group": "P-4m2", "property": "electric field gradients and quadrupole couplings", "method": {"name": "r²SCAN", "program": "our DFT code", "known_error": "In our tests on 74 crystals, none a known magnet or with a U, 83 quadrupole couplings lay typically 10% from the measured ones, but small ones can be far off, and in four salts with nearly degenerate d orbitals Fe's Mössbauer splittings were mostly 1.6 to 3 times too large."}, "notes": ["The gradients are for atoms at rest. Vzz is the tensor's principal value of largest size. A coupling is the size of eQVzz/h, for the isotope's tabulated quadrupole moment Q (Stone, IAEA, INDC(NDS)-0833, 2021). A site's number counts its element's sites in the structure's order.", "The gradients are those of the magnetic state, whose order, uneven filling of the orbitals or slight distortion can give a site a gradient or an asymmetry that the structure's symmetry forbids. Where it makes a site's atoms differ, the largest is given. An NQR line leaves out the hyperfine field of that order, which would split it."], "caution": "Some of these results are doubtful; see the notes after them.", "structure": {"cell": {"a": 4.065, "c": 9.709}, "sites": [["Ca", "2g", 0, 0.5, 0.2508], ["Ni", "1a", 0, 0, 0], ["Ni", "1b", 0.5, 0.5, 0], ["Ni", "2g", 0, 0.5, 0.6231], ["Ga", "1c", 0.5, 0.5, 0.5], ["Ga", "2g", 0, 0.5, 0.8721], ["Si", "1d", 0, 0, 0.5]], "relaxed_in": "r²SCAN", "starting_structure": "a guess, made by putting other elements into a known structure and scaling its cell"}, "values": {"sites": {"Ca": {"Vzz_1e21_V_per_m2": 0.65, "asymmetry": 0.27, "isotope": "43Ca", "quadrupole_coupling_size_MHz": 0.642, "highest_NQR_line_MHz": 0.137}, "Ni1": {"Vzz_1e21_V_per_m2": -0.76, "asymmetry": 0.0, "isotope": "61Ni", "quadrupole_coupling_size_MHz": 2.97, "highest_NQR_line_MHz": 1.48}, "Ni2": {"Vzz_1e21_V_per_m2": -0.62, "asymmetry": 0.0, "isotope": "61Ni", "quadrupole_coupling_size_MHz": 2.43, "highest_NQR_line_MHz": 1.21}, "Ni3": {"Vzz_1e21_V_per_m2": 1.53, "asymmetry": 0.41, "isotope": "61Ni", "quadrupole_coupling_size_MHz": 5.98, "highest_NQR_line_MHz": 3.07}, "Ga1": {"Vzz_1e21_V_per_m2": -2.03, "asymmetry": 0.0, "Vzz_axis": "along c", "isotope": "69Ga", "quadrupole_coupling_size_MHz": 8.39, "highest_NQR_line_MHz": 4.19}, "Ga2": {"Vzz_1e21_V_per_m2": -2.07, "asymmetry": 0.13, "Vzz_axis": "along c (towards a neighbouring Ni)", "isotope": "69Ga", "quadrupole_coupling_size_MHz": 8.55, "highest_NQR_line_MHz": 4.29}, "Si": {"Vzz_1e21_V_per_m2": -2.24, "asymmetry": 0.0}}}, "ground_state": {"method": "r²SCAN", "program": "our DFT code", "energy_above_hull_meV_per_atom": 69, "magnetic_order": "ferromagnetic", "kind_of_order_is_decided_in_this_method": false}, "notes_on_the_results": {"notes": ["By Löwdin's projections, Ga1's p orbital along the axis of Vzz holds 0.89 electrons, and the two across it 0.76 each on average; Ga2's p orbital along the axis of Vzz holds 0.89 electrons, and the two across it 0.85 each on average. These counts move charge from anions to cations, so they compare only between sites with like neighbours, and to about 0.03 electron. In our tests an imbalance of under 0.2 electron followed the gradient poorly.", "The gradient at Ni1, Ni2 and Ni3 is less sure than the known error says. In our repeats of gradients over 0.3 × 10²¹ V/m² that passed our other checks, our DFT code's and VASP's sizes differed by over a quarter at 17 of 48 sites of Ni and 12 of 44 of Ir, against 4% of all others.", "At Ca, Ni1, Ni2, Ni3 and Si, a coarser mesh of k-points may change the gradient by up to a quarter, or by 0.04 × 10²¹ V/m² where it is small.", "The remaining notes are on the crystal's structure and ground state.", "The magnetic order is undecided, since the lowest states are too close to rank with confidence. DFT often gives a metal weak moments that the real one lacks, so this one's may not be real."]}, "run_times": {"this_property": ["Our DFT code, r²SCAN single point with electric field gradients, 2 runs (10 atoms, spin-polarised): 96 s (2,352 k-points) and 1.7 min (1,152 k-points) on 16 vCPUs (AMD EPYC).", "Our DFT code, r²SCAN single point (10 atoms, 576 k-points, spin-polarised): 65 s on 16 vCPUs (AMD EPYC).", "Together these used 70 vCPU-minutes."]}}